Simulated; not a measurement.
{"formula": "TaNb6Ir", "space_group": "Cmmm", "property": "electric field gradients and quadrupole couplings", "method": {"name": "r²SCAN", "program": "dft", "known_error": "These runs use's own PAW data, which differ from the ground state's."}, "notes": ["The gradients are for atoms at rest. Vzz is the tensor's principal value of largest size. A coupling is the size of eQVzz/h, for the isotope's tabulated quadrupole moment Q (Stone, IAEA, INDC(NDS)-0833, 2021). A site's number counts its element's sites in the structure's order.", "Spin–orbit coupling is left out, which can move the gradients at and beside Ta and Ir. In our tests it moved some heavy elements' by next to nothing, and Bi's in Bi₂Se₃ by over half."], "caution": "Some of these results are doubtful; see the notes after them.", "structure": {"cell": {"a": 6.551, "b": 9.199, "c": 4.602}, "sites": [["Ta", "2a", 0, 0, 0], ["Nb", "4e", 0.25, 0.25, 0], ["Nb", "4h", 0.2527, 0, 0.5], ["Nb", "4j", 0, 0.2483, 0.5], ["Ir", "2b", 0.5, 0, 0]], "relaxed_in": "r²SCAN", "starting_structure": "a calculated one from the Alexandria database"}, "values": {"sites": {"Ta": {"Vzz_1e21_V_per_m2": 19.6, "asymmetry": 0.18, "isotope": "181Ta", "quadrupole_coupling_size_MHz": 1500, "highest_NQR_line_MHz": 321}, "Nb1": {"Vzz_1e21_V_per_m2": 2.42, "asymmetry": 0.87, "isotope": "93Nb", "quadrupole_coupling_size_MHz": 18.7, "highest_NQR_line_MHz": 2.92}, "Nb2": {"Vzz_1e21_V_per_m2": -3.15, "asymmetry": 0.72, "isotope": "93Nb", "quadrupole_coupling_size_MHz": 24.3, "highest_NQR_line_MHz": 3.88}, "Nb3": {"Vzz_1e21_V_per_m2": -3.94, "asymmetry": 0.01, "isotope": "93Nb", "quadrupole_coupling_size_MHz": 30.5, "highest_NQR_line_MHz": 5.08}, "Ir": {"Vzz_1e21_V_per_m2": -0.87, "asymmetry": 0.7, "Vzz_axis": "along b", "isotope": "191Ir", "quadrupole_coupling_size_MHz": 17.2, "highest_NQR_line_MHz": 9.29}}}, "ground_state": {"method": "r²SCAN", "program": "dft", "energy_above_hull_meV_per_atom": 29, "magnetic_order": "none"}, "notes_on_the_results": {"notes": ["At Ir, a coarser mesh of k-points changes the gradient by 17%.", "By Löwdin's projections in the DFT code, Ir's d orbitals hold 7.80 electrons, and dxy + dx²−y² − (dxz + dyz)/2 − dz² is −0.02, with z along the axis of Vzz. These counts move charge from anions to cations, so they compare only between sites with like neighbours, and to about 0.03 electron. A positive imbalance makes Vzz more positive, but uneven p orbitals, which aren't counted, often outweigh it.", "The gradient at Ir is less sure than the known error says.", "At Ta, Nb1, Nb2 and Nb3, a coarser mesh of k-points may change the gradient by up to a quarter, or by 0.04 × 10²¹ V/m² where it is small.", "Where the asymmetry is near 1, Vzz's sign and axis say little."]}, "run_times": {"this_property": ["r²SCAN single point with electric field gradients (8 atoms, 2,808 k-points): 99 s on 4 vCPUs (Intel Xeon).", "r²SCAN single point with electric field gradients on a coarser k-mesh as a check (8 atoms, 1,408 k-points): 78 s on 4 vCPUs (Intel Xeon).", "r²SCAN single point (8 atoms, 648 k-points): 25 s on 4 vCPUs (AMD EPYC).", "Together these used 13 vCPU-minutes."]}}